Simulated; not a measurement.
{"material": "amorphous As₁₉Te₈₁", "nominal_atomic_percent": {"As": 19.0, "Te": 81.0}, "how_its_cells_were_made": "A learned potential (a NEP) cooled 6 melts of about 100 atoms (starting temperature 1200 K) at 0.7 to 2.1 K/ps, under 0.3 GPa, and another, PET-MAD, annealed them. VASP, in r²SCAN+rVV10 without spin, then relaxed each glass's atoms and volume at 0 K. The melts were cooled under a load, which was chosen to bring six trial glasses near their measured densities. So fast a quench leaves more disorder than a real glass has, and the composition may really crystallise or unmix.", "cells": 6, "density": {"method": "The volume that VASP's r²SCAN+rVV10 gave after the learned potential's quench.", "known_error": "It was about 4% under the measured density in 32 chalcogenide glasses and films.", "g_per_cm3": 5.59}, "thermal_conductivity": {"method": "Calculated by the harmonic theory of Allen and Feldman, in r²SCAN+rVV10 without spin, by our plane-wave PAW DFT code. That relaxed each cell's atoms again at its volume, to 0.003 eV/Å, and found its force constants by perturbation theory, at 300 eV and Γ. They were interpolated to 4×4×4 wavevectors, with the long-ranged forces of the Born charges. Those forces are left out in cells 1, 2, 4, 5 and 6, where the filled and empty levels at that k-point, which may be a defect's, lie within 0.5 eV, and the levels there are smeared by 0.05 eV. A mode's diffusivity sums its couplings to the others by the heat flux, and we gave that sum's delta function a Gaussian's standard deviation of 0.25 to 0.28 meV, which is four spacings of the lower half of the modes. The modes have Bose–Einstein statistics, and the structure is frozen at every temperature. Anharmonicity, the long free paths of sound waves, any electrons' heat and a film's interfaces are left out.", "known_error": "It usually reads low, and it failed its check on changes. For about 35 chalcogenide glasses and films at room temperature, it gave a median of about 0.75 of the measured value, and 0.6 to 1.15 for eight in ten. Most bulk selenides read about 0.7, as did Ge₂Sb₂Te₅, the best-measured film, while one laboratory's films and two Te-rich glasses mostly read high. It followed the changes among bulk Ge–Ga–Se glasses, but among like tellurides it did worse than assuming none. Other temperatures are unchecked, and many such glasses soften or crystallise below 600 K.", "numerical_tests": "In tests on about ten chalcogenide cells, another k-point moved the value at 300 K by up to 4%, and the recommended 500 eV by about 1% at most. Leaving out the Born charges' forces lowered it by 2 to 6%. VASP's force constants, with our own sum, gave 7% more in one cell. Twice the atoms moved GeSe₂'s by −1 ± 3%.", "cautions": ["Some of these results are doubtful; see the notes after them."], "at_300_k_w_per_m_k": 0.134, "its_standard_error_over_the_cells": 0.003, "by_cell_at_300_k_w_per_m_k": {"1": 0.124, "2": 0.139, "3": 0.128, "4": 0.131, "5": 0.143, "6": 0.14}, "thermal_diffusivity_at_300_k_mm2_per_s": 0.116, "by_temperature_w_per_m_k": {"100 K": 0.128, "150 K": 0.132, "200 K": 0.133, "250 K": 0.134, "300 K": 0.134, "400 K": 0.135, "500 K": 0.135, "600 K": 0.135}, "notes_on_the_results": {"cautions": ["In cells 5 and 6, some interpolated modes away from Γ are imaginary, and are left out."]}}, "minimum_thermal_conductivity": {"method": "Cahill and Pohl's formula, for comparison, with the speeds of sound from Voigt's averages of VASP's r²SCAN+rVV10 elastic constants. For those a learned potential proposed how the ions follow a strain.", "known_error": "It reads high. For about 35 chalcogenides, the value at 300 K was a median 1.3 times the measured one, and 1.1 to 2.1 for eight in ten. Such cells' Young's moduli average about 14% under the measured ones, so the speeds are probably a little low.", "longitudinal_and_transverse_speeds_km_per_s": [2.1, 1.12], "at_300_k_w_per_m_k": 0.22, "at_high_temperature_w_per_m_k": 0.23}, "thermodynamics": {"method": "Our harmonic sums over the same r²SCAN+rVV10 modes of our DFT code, at constant volume.", "known_error": "They weren't checked against measurements. They leave out anharmonicity, expansion, the glass transition and the configurational entropy.", "heat_capacity_j_per_g_k": {"100 K": 0.176, "150 K": 0.194, "200 K": 0.201, "250 K": 0.205, "300 K": 0.207, "400 K": 0.209, "500 K": 0.21, "600 K": 0.211}, "vibrational_entropy_at_300_k_j_per_k_and_mole_of_atoms": 50.2, "zero_point_energy_mev_per_atom": 17.8}, "vibrations": {"method": "Our sums over the same harmonic r²SCAN+rVV10 modes and Allen–Feldman diffusivities of our DFT code, with the cells pooled. A participation ratio is 1 where all atoms share a mode's energy equally.", "known_error": "They weren't checked against measurements. In four cells of various glasses, VASP's wavenumbers agreed within about 5 cm⁻¹ (root mean square). So small a cell describes the lowest band poorly, and overstates a localised mode's participation ratio.", "columns": ["per cent of the modes", "their mean diffusivity in mm²/s", "per cent of the conductivity at 300 K", "their mean participation ratio at Γ", "per cent of the infrared intensity at Γ, by the Born charges of cell 3"], "by_wavenumber_per_cm": {"0 to 20": [4.4, 0.417, 16.3, 0.42, 1.1], "20 to 40": [14.0, 0.246, 30.5, 0.49, 7.0], "40 to 60": [16.3, 0.168, 24.1, 0.47, 10.7], "60 to 80": [15.4, 0.117, 15.7, 0.42, 13.4], "80 to 100": [10.7, 0.073, 6.8, 0.31, 10.7], "100 to 120": [6.1, 0.033, 1.8, 0.16, 8.9], "120 to 140": [6.0, 0.029, 1.5, 0.13, 16.5], "140 to 160": [7.7, 0.026, 1.7, 0.15, 11.8], "160 to 180": [8.1, 0.015, 1.0, 0.1, 10.4], "180 to 200": [5.9, 0.007, 0.4, 0.06, 5.9], "200 to 220": [3.7, 0.005, 0.1, 0.05, 1.5], "220 to 240": [1.3, 0.0, 0.0, 0.03, 1.5], "240 to 260": [0.2, 0.0, 0.0, 0.02, 0.5]}}, "notes_on_the_results": {"remarks": ["1 of the 6 melts showed Bragg peaks at first, and ended amorphous only when cooled again, faster."]}, "run_times": ["r²SCAN+rVV10 relaxation, perturbation theory and Allen–Feldman sums in our DFT code, 5 runs (97 to 104 atoms): 1,239 to 3,954 s each on 16 vCPUs (AMD EPYC).", "r²SCAN+rVV10 relaxation, perturbation theory with a field and Allen–Feldman sums in our DFT code (103 atoms): 3,999 s on 16 vCPUs (AMD EPYC)."]}